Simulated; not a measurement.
{"material": "amorphous Nd₀.₇Al₀.₃O₁.₅ on 4H-SiC", "family": "amorphous insulators on GaN and silicon carbide", "design": {"channel": "4H-SiC", "host": "Nd", "guest": "Al", "share": 0.3, "nitrogen": 0}, "what": "one periodic stack of amorphous Nd₀.₇Al₀.₃O₁.₅ and 4H-SiC(0001), with two interfaces", "formula": "Al12Nd28C120H24O72Si120", "method": "Quenched from the melt with the learned potential PET-MAD, and partly relaxed in r²SCAN (our DFT code) with the channel's inner planes held. The barriers use this stack's line-up, HSE06 edges for the channel, and dielectric-dependent PBE0 edges for the vibrating glass. The channel is two mirrored halves, whose backs are capped with hydrogen and face each other across a gap.", "check_against_measurements": {"summary": "Barriers for holes were compared with 18 photoemission values from three groups, mostly of simple oxides on GaN. A change of insulator within one group's values was 0.63 eV off, against 1.03 eV for predicting no change, but among the metal oxides alone it was hardly better than predicting no change. Barriers for electrons failed the same check (1.6 eV off, no better than no change), and oxynitrides, the interface's own dipole and the other properties are unchecked.", "properties": {"barrier for holes": {"bar": "missed, with an error in a change of 0.63 eV, where 0.5 was allowed and predicting no change gives 1.03", "least_change_taken_as_resolved": "0.65 eV"}}, "failed": {"barrier for electrons": "an error in a change of 1.63 eV, against a bar of 0.50 and 1.60 for predicting no change"}}, "known_limit": "Against 12 measured cases on GaN and SiC, ten of this method's conduction edges were within about 0.8 eV, as often high as low. MgO's was about 3 eV too low, and that of an oxide of Al and Ti 1.5 eV too high. So a change in the barrier for electrons between insulators was no better than predicting none. Where our DFT code holds a lanthanide's 4f shell in the core, it uses pslibrary's PAW files with an added f projector. That projector was set by agreement with VASP, so a repeat in VASP isn't wholly independent.", "caveats": ["The learned potential treated Nd as La. DFT has Nd with its 4f shell in the core, so the edges leave out any 4f levels.", "By our own rule, a cell is partly crystallised if its cations' strongest Bragg peak is over half a perfect crystal's. Glassy ones have 0.15 to 0.4 of it, and some lie between.", "The hybrid's gaps of these glasses can miss those of real films by about 2 eV either way. Silica's is 9.9 eV against a measured 8.9 (Afanas'ev and Stesmans, 2000), and MgO's barriers on GaN are 2.3 eV for holes and 0.1 for electrons, against a measured 1.2 and 2.8 (Supardan and colleagues, 2019)."], "quench_ps": 13.8, "partly_crystallised": false, "strongest_bragg_peak_of_the_cations": 0.219, "barriers_ev": {"electrons": 0.863, "holes": 1.719}, "r2scan_gap_at_one_k_point_ev": 1.617, "largest_force_left_ev_angstrom": 0.058, "structure_from_learned_potential": {"lattice_angstrom": [[9.228, 5.328, 0.0], [-9.228, 5.328, 0.0], [0.0, 0.0, 47.283]], "sites_fractional": [["Si", 0.0005, 0.5004, 0.5775], ["Si", 0.164, 0.831, 0.5794], ["Si", 0.9942, 0.993, 0.5796], ["Si", 0.1665, 0.336, 0.5807], ["Si", 0.3325, 0.6686, 0.5773], ["Si", 0.3269, 0.1641, 0.5811], ["Si", 0.5012, 0.5017, 0.5815], ["Si", 0.6644, 0.8361, 0.5809], ["Si", 0.4986, 0.0014, 0.5795], ["Si", 0.6731, 0.3336, 0.5805], ["Si", 0.8323, 0.6646, 0.5789], ["Si", 0.837, 0.1654, 0.5808], ["C", 0.1657, 0.6669, 0.5648], ["C", 0.3313, 0.0002, 0.5665], ["C", 0.1625, 0.1659, 0.567], ["C", 0.3344, 0.5005, 0.5667], ["C", 0.4997, 0.8358, 0.5657], ["C", 0.5009, 0.3325, 0.5682], ["C", 0.6655, 0.6679, 0.567], ["C", 0.8315, 0.9986, 0.5661], ["C", 0.6684, 0.1655, 0.5671], ["C", 0.8327, 0.499, 0.5653], ["C", 0.9991, 0.8305, 0.5658], ["C", 0.0, 0.3327, 0.5662], ["Si", 0.166, 0.6665, 0.5256], ["Si", 0.3329, 0.0002, 0.5266], ["Si", 0.1657, 0.1665, 0.5269], ["Si", 0.3338, 0.4996, 0.5266], ["Si", 0.5006, 0.8342, 0.5262], ["Si", 0.5002, 0.3332, 0.5274], ["Si", 0.6661, 0.6669, 0.5269], ["Si", 0.8328, 0.9998, 0.5266], ["Si", 0.6668, 0.1662, 0.5268], ["Si", 0.8332, 0.4995, 0.5259], ["Si", 0.9998, 0.8329, 0.5262], ["Si", 0.0, 0.3331, 0.5264], ["C", 0.1667, 0.5, 0.5131], ["C", 0.3333, 0.8333, 0.5131], ["C", 0.1667, 1.0, 0.5131], ["C", 0.3333, 0.3333, 0.5131], ["C", 0.5, 0.6667, 0.5131], ["C", 0.5, 0.1667, 0.5131], ["C", 0.6667, 0.5, 0.5131], ["C", 0.8333, 0.8333, 0.5131], ["C", 0.6667, 1.0, 0.5131], ["C", 0.8333, 0.3333, 0.5131], ["C", 0.0, 0.6667, 0.5131], ["C", 0.0, 0.1667, 0.5131], ["Si", 0.1667, 0.5, 0.4731], ["Si", 0.3333, 0.8333, 0.4731], ["Si", 0.1667, 1.0, 0.4731], ["Si", 0.3333, 0.3333, 0.4731], ["Si", 0.5, 0.6667, 0.4731], ["Si", 0.5, 0.1667, 0.4731], ["Si", 0.6667, 0.5, 0.4731], ["Si", 0.8333, 0.8333, 0.4731], ["Si", 0.6667, 1.0, 0.4731], ["Si", 0.8333, 0.3333, 0.4731], ["Si", 0.0, 0.6667, 0.4731], ["Si", 0.0, 0.1667, 0.4731], ["C", 0.1667, 0.6667, 0.4597], ["C", 0.3333, 0.0, 0.4597], ["C", 0.1667, 0.1667, 0.4597], ["C", 0.3333, 0.5, 0.4597], ["C", 0.5, 0.8333, 0.4597], ["C", 0.5, 0.3333, 0.4597], ["C", 0.6667, 0.6667, 0.4597], ["C", 0.8333, 0.0, 0.4597], ["C", 0.6667, 0.1667, 0.4597], ["C", 0.8333, 0.5, 0.4597], ["C", 0.0, 0.8333, 0.4597], ["C", 0.0, 0.3333, 0.4597], ["Si", 0.1667, 0.6667, 0.4198], ["Si", 0.3333, 0.0, 0.4198], ["Si", 0.1667, 0.1667, 0.4198], ["Si", 0.3333, 0.5, 0.4198], ["Si", 0.5, 0.8333, 0.4198], ["Si", 0.5, 0.3333, 0.4198], ["Si", 0.6667, 0.6667, 0.4198], ["Si", 0.8333, 0.0, 0.4198], ["Si", 0.6667, 0.1667, 0.4198], ["Si", 0.8333, 0.5, 0.4198], ["Si", 0.0, 0.8333, 0.4198], ["Si", 0.0, 0.3333, 0.4198], ["C", 1.0, 0.5, 0.4066], ["C", 0.1667, 0.8333, 0.4066], ["C", 0.0, 0.0, 0.4066], ["C", 0.1667, 0.3333, 0.4066], ["C", 0.3333, 0.6667, 0.4066], ["C", 0.3333, 0.1667, 0.4066], ["C", 0.5, 0.5, 0.4066], ["C", 0.6667, 0.8333, 0.4066], ["C", 0.5, 1.0, 0.4066], ["C", 0.6667, 0.3333, 0.4066], ["C", 0.8333, 0.6667, 0.4066], ["C", 0.8333, 0.1667, 0.4066], ["Si", 1.0, 0.5, 0.3666], ["Si", 0.1667, 0.8333, 0.3666], ["Si", 0.0, 0.0, 0.3666], ["Si", 0.1667, 0.3333, 0.3666], ["Si", 0.3333, 0.6667, 0.3666], ["Si", 0.3333, 0.1667, 0.3666], ["Si", 0.5, 0.5, 0.3666], ["Si", 0.6667, 0.8333, 0.3666], ["Si", 0.5, 1.0, 0.3666], ["Si", 0.6667, 0.3333, 0.3666], ["Si", 0.8333, 0.6667, 0.3666], ["Si", 0.8333, 0.1667, 0.3666], ["C", 0.1667, 0.6667, 0.3532], ["C", 0.3333, 0.0, 0.3532], ["C", 0.1667, 0.1667, 0.3532], ["C", 0.3333, 0.5, 0.3532], ["C", 0.5, 0.8333, 0.3532], ["C", 0.5, 0.3333, 0.3532], ["C", 0.6667, 0.6667, 0.3532], ["C", 0.8333, 0.0, 0.3532], ["C", 0.6667, 0.1667, 0.3532], ["C", 0.8333, 0.5, 0.3532], ["C", 0.0, 0.8333, 0.3532], ["C", 0.0, 0.3333, 0.3532], ["H", 0.1667, 0.6667, 0.3306], ["H", 0.3333, 0.0, 0.3306], ["H", 0.1667, 0.1667, 0.3306], ["H", 0.3333, 0.5, 0.3306], ["H", 0.5, 0.8333, 0.3306], ["H", 0.5, 0.3333, 0.3306], ["H", 0.6667, 0.6667, 0.3306], ["H", 0.8333, 0.0, 0.3306], ["H", 0.6667, 0.1667, 0.3306], ["H", 0.8333, 0.5, 0.3306], ["H", 0.0, 0.8333, 0.3306], ["H", 0.0, 0.3333, 0.3306], ["Si", 0.0048, 0.5065, 0.9998], ["Si", 0.167, 0.8401, 0.9983], ["Si", 0.0015, 0.0075, 0.0007], ["Si", 0.1711, 0.3391, 0.0011], ["Si", 0.3352, 0.6677, 0.9996], ["Si", 0.3316, 0.1662, 0.0021], ["Si", 0.5002, 0.5011, 0.0015], ["Si", 0.6704, 0.835, 0.9986], ["Si", 0.4988, 0.9995, 0.9975], ["Si", 0.6653, 0.3328, 0.0013], ["Si", 0.8308, 0.6645, 0.9989], ["Si", 0.8335, 0.1702, 0.0005], ["C", 0.17, 0.6733, 0.0126], ["C", 0.3342, 0.0006, 0.013], ["C", 0.1679, 0.1702, 0.0144], ["C", 0.3354, 0.5032, 0.0139], ["C", 0.503, 0.8353, 0.0118], ["C", 0.5, 0.3341, 0.0143], ["C", 0.6676, 0.6685, 0.0129], ["C", 0.8327, 0.0024, 0.0132], ["C", 0.6652, 0.166, 0.0126], ["C", 0.834, 0.5007, 0.0128], ["C", 0.998, 0.8354, 0.0117], ["C", 0.0016, 0.337, 0.0132], ["Si", 0.1676, 0.6684, 0.0529], ["Si", 0.3335, 0.9993, 0.0531], ["Si", 0.1667, 0.1672, 0.0539], ["Si", 0.3335, 0.5006, 0.0537], ["Si", 0.5006, 0.8338, 0.0526], ["Si", 0.5001, 0.3335, 0.0539], ["Si", 0.667, 0.6675, 0.0532], ["Si", 0.8328, 0.0001, 0.0533], ["Si", 0.666, 0.166, 0.0531], ["Si", 0.8337, 0.5003, 0.0532], ["Si", 0.9995, 0.8335, 0.0527], ["Si", 0.0001, 0.334, 0.0533], ["C", 0.1667, 0.5, 0.0664], ["C", 0.3333, 0.8333, 0.0664], ["C", 0.1667, 1.0, 0.0664], ["C", 0.3333, 0.3333, 0.0664], ["C", 0.5, 0.6667, 0.0664], ["C", 0.5, 0.1667, 0.0664], ["C", 0.6667, 0.5, 0.0664], ["C", 0.8333, 0.8333, 0.0664], ["C", 0.6667, 1.0, 0.0664], ["C", 0.8333, 0.3333, 0.0664], ["C", 0.0, 0.6667, 0.0664], ["C", 0.0, 0.1667, 0.0664], ["Si", 0.1667, 0.5, 0.1065], ["Si", 0.3333, 0.8333, 0.1065], ["Si", 0.1667, 1.0, 0.1065], ["Si", 0.3333, 0.3333, 0.1065], ["Si", 0.5, 0.6667, 0.1065], ["Si", 0.5, 0.1667, 0.1065], ["Si", 0.6667, 0.5, 0.1065], ["Si", 0.8333, 0.8333, 0.1065], ["Si", 0.6667, 1.0, 0.1065], ["Si", 0.8333, 0.3333, 0.1065], ["Si", 0.0, 0.6667, 0.1065], ["Si", 0.0, 0.1667, 0.1065], ["C", 0.1667, 0.6667, 0.1198], ["C", 0.3333, 0.0, 0.1198], ["C", 0.1667, 0.1667, 0.1198], ["C", 0.3333, 0.5, 0.1198], ["C", 0.5, 0.8333, 0.1198], ["C", 0.5, 0.3333, 0.1198], ["C", 0.6667, 0.6667, 0.1198], ["C", 0.8333, 0.0, 0.1198], ["C", 0.6667, 0.1667, 0.1198], ["C", 0.8333, 0.5, 0.1198], ["C", 0.0, 0.8333, 0.1198], ["C", 0.0, 0.3333, 0.1198], ["Si", 0.1667, 0.6667, 0.1598], ["Si", 0.3333, 0.0, 0.1598], ["Si", 0.1667, 0.1667, 0.1598], ["Si", 0.3333, 0.5, 0.1598], ["Si", 0.5, 0.8333, 0.1598], ["Si", 0.5, 0.3333, 0.1598], ["Si", 0.6667, 0.6667, 0.1598], ["Si", 0.8333, 0.0, 0.1598], ["Si", 0.6667, 0.1667, 0.1598], ["Si", 0.8333, 0.5, 0.1598], ["Si", 0.0, 0.8333, 0.1598], ["Si", 0.0, 0.3333, 0.1598], ["C", 1.0, 0.5, 0.173], ["C", 0.1667, 0.8333, 0.173], ["C", 0.0, 0.0, 0.173], ["C", 0.1667, 0.3333, 0.173], ["C", 0.3333, 0.6667, 0.173], ["C", 0.3333, 0.1667, 0.173], ["C", 0.5, 0.5, 0.173], ["C", 0.6667, 0.8333, 0.173], ["C", 0.5, 1.0, 0.173], ["C", 0.6667, 0.3333, 0.173], ["C", 0.8333, 0.6667, 0.173], ["C", 0.8333, 0.1667, 0.173], ["Si", 1.0, 0.5, 0.213], ["Si", 0.1667, 0.8333, 0.213], ["Si", 0.0, 0.0, 0.213], ["Si", 0.1667, 0.3333, 0.213], ["Si", 0.3333, 0.6667, 0.213], ["Si", 0.3333, 0.1667, 0.213], ["Si", 0.5, 0.5, 0.213], ["Si", 0.6667, 0.8333, 0.213], ["Si", 0.5, 1.0, 0.213], ["Si", 0.6667, 0.3333, 0.213], ["Si", 0.8333, 0.6667, 0.213], ["Si", 0.8333, 0.1667, 0.213], ["C", 0.1667, 0.6667, 0.2263], ["C", 0.3333, 0.0, 0.2263], ["C", 0.1667, 0.1667, 0.2263], ["C", 0.3333, 0.5, 0.2263], ["C", 0.5, 0.8333, 0.2263], ["C", 0.5, 0.3333, 0.2263], ["C", 0.6667, 0.6667, 0.2263], ["C", 0.8333, 0.0, 0.2263], ["C", 0.6667, 0.1667, 0.2263], ["C", 0.8333, 0.5, 0.2263], ["C", 0.0, 0.8333, 0.2263], ["C", 0.0, 0.3333, 0.2263], ["H", 0.1667, 0.6667, 0.249], ["H", 0.3333, 0.0, 0.249], ["H", 0.1667, 0.1667, 0.249], ["H", 0.3333, 0.5, 0.249], ["H", 0.5, 0.8333, 0.249], ["H", 0.5, 0.3333, 0.249], ["H", 0.6667, 0.6667, 0.249], ["H", 0.8333, 0.0, 0.249], ["H", 0.6667, 0.1667, 0.249], ["H", 0.8333, 0.5, 0.249], ["H", 0.0, 0.8333, 0.249], ["H", 0.0, 0.3333, 0.249], ["O", 0.0125, 0.7295, 0.8387], ["O", 0.8671, 0.7845, 0.7125], ["Nd", 0.1649, 0.0431, 0.9272], ["Nd", 0.4581, 0.6635, 0.7789], ["Al", 0.9784, 0.381, 0.7009], ["O", 0.3782, 0.4003, 0.7963], ["O", 0.1732, 0.4867, 0.6916], ["Nd", 0.5263, 0.7358, 0.8633], ["Nd", 0.6152, 0.4315, 0.7963], ["O", 0.8306, 0.5372, 0.8868], ["O", 0.1721, 0.821, 0.6137], ["O", 0.3358, 0.1738, 0.9672], ["Al", 0.9776, 0.2967, 0.8973], ["Al", 0.8661, 0.0934, 0.7869], ["O", 0.4998, 0.5048, 0.6163], ["Nd", 0.5864, 0.5417, 0.7104], ["O", 0.3675, 0.0027, 0.8364], ["Nd", 0.9238, 0.4789, 0.8437], ["O", 0.529, 0.6666, 0.6777], ["Al", 0.7628, 0.7485, 0.9413], ["O", 0.4963, 0.4844, 0.9667], ["O", 0.5716, 0.7423, 0.7345], ["O", 0.415, 0.7556, 0.9101], ["O", 0.9787, 0.9696, 0.6135], ["O", 0.9872, 0.3013, 0.8606], ["Nd", 0.017, 0.4183, 0.7716], ["O", 0.6571, 0.8429, 0.615], ["O", 0.1406, 0.0466, 0.6924], ["O", 0.0733, 0.4796, 0.9103], ["O", 0.6355, 0.9766, 0.8761], ["O", 0.3345, 0.655, 0.9652], ["Nd", 0.1994, 0.341, 0.8376], ["O", 0.9249, 0.4641, 0.7263], ["O", 0.8792, 0.5172, 0.7914], ["O", 0.6477, 0.4229, 0.7464], ["O", 0.4564, 0.3249, 0.9183], ["Al", 0.2479, 0.0578, 0.8501], ["O", 0.1567, 0.9623, 0.8819], ["O", 0.3158, 0.3229, 0.7253], ["Al", 0.2453, 0.8993, 0.751], ["O", 0.9919, 0.7628, 0.6642], ["O", 0.7776, 0.9837, 0.8158], ["O", 0.7032, 0.663, 0.7805], ["O", 0.9279, 0.8549, 0.923], ["O", 0.1038, 0.8551, 0.7758], ["O", 0.3487, 0.797, 0.6628], ["Nd", 0.1967, 0.1529, 0.7758], ["O", 0.1682, 0.3472, 0.6151], ["Nd", 0.8855, 0.8321, 0.8087], ["Nd", 0.2083, 0.7085, 0.9333], ["O", 0.2525, 0.5239, 0.7483], ["O", 0.6868, 0.8334, 0.9633], ["Nd", 0.635, 0.9871, 0.9258], ["O", 0.4981, 0.9954, 0.9631], ["O", 0.3127, 0.1608, 0.6153], ["O", 0.8314, 0.6524, 0.6129], ["O", 0.6895, 0.6567, 0.8454], ["O", 0.0137, 0.5214, 0.9656], ["O", 0.7718, 0.1625, 0.7677], ["O", 0.357, 0.0888, 0.7506], ["Al", 0.2041, 0.3971, 0.7213], ["O", 0.6704, 0.3238, 0.837], ["O", 0.8439, 0.0001, 0.67], ["Nd", 0.7614, 0.7606, 0.6486], ["O", 0.6963, 0.3383, 0.6148], ["O", 0.8501, 0.1652, 0.6149], ["Nd", 0.8079, 0.9729, 0.7215], ["Al", 0.3296, 0.8371, 0.6286], ["Nd", 0.2307, 0.7863, 0.8126], ["Al", 0.0083, 0.1959, 0.9525], ["Nd", 0.0788, 0.1409, 0.646], ["O", 0.0421, 0.1945, 0.9165], ["O", 0.1676, 0.8571, 0.9637], ["Nd", 0.9167, 0.5441, 0.6447], ["O", 0.4784, 0.2213, 0.6935], ["O", 0.1693, 0.3388, 0.9662], ["Al", 0.3074, 0.2046, 0.6983], ["O", 0.6423, 0.6667, 0.9123], ["O", 0.4862, 0.9939, 0.6148], ["Nd", 0.5101, 0.3125, 0.6447], ["O", 0.0108, 0.0412, 0.9664], ["O", 0.3102, 0.3148, 0.6684], ["O", 0.7977, 0.2329, 0.9096], ["O", 0.6143, 0.0118, 0.7049], ["Nd", 0.6036, 0.1921, 0.7332], ["O", 0.3281, 0.6847, 0.6115], ["O", 0.6459, 0.3263, 0.9661], ["Nd", 0.3945, 0.7723, 0.7094], ["Nd", 0.6175, 0.0687, 0.8353], ["Nd", 0.3775, 0.5222, 0.9252], ["Nd", 0.9012, 0.6467, 0.7486], ["Nd", 0.3336, 0.542, 0.6487], ["O", 0.8138, 0.6497, 0.9642], ["Nd", 0.8366, 0.4398, 0.9311], ["O", 0.9279, 0.994, 0.7664], ["O", 0.8674, 0.322, 0.6713], ["O", 0.6989, 0.5198, 0.668], ["Nd", 0.8961, 0.772, 0.8777], ["O", 0.3445, 0.2436, 0.8566], ["O", 0.0414, 0.2427, 0.7944], ["Al", 0.0471, 0.8557, 0.6959], ["O", 0.1467, 0.5336, 0.8162], ["O", 0.844, 0.1754, 0.9652], ["O", 0.0161, 0.2621, 0.7221], ["O", 0.1507, 0.8135, 0.7196], ["Al", 0.4896, 0.3245, 0.9537], ["O", 0.3465, 0.8186, 0.7616], ["O", 0.1305, 0.0572, 0.8224], ["Nd", 0.6953, 0.0791, 0.6525], ["O", 0.4592, 0.7966, 0.8207], ["O", 0.3756, 0.4973, 0.8752], ["Nd", 0.5585, 0.4155, 0.8734]]}, "structure_after_r2scan": {"lattice_angstrom": [[9.228, 5.328, 0.0], [-9.228, 5.328, 0.0], [0.0, 0.0, 47.283]], "sites_fractional": [["Si", 0.9997, 0.4983, 0.5711], ["Si", 0.1643, 0.8318, 0.58], ["Si", 0.994, 0.9922, 0.5803], ["Si", 0.1674, 0.3341, 0.5813], ["Si", 0.333, 0.6654, 0.5779], ["Si", 0.3259, 0.1621, 0.5812], ["Si", 0.5005, 0.5, 0.582], ["Si", 0.6641, 0.8343, 0.5815], ["Si", 0.4971, 0.9985, 0.5805], ["Si", 0.6695, 0.3299, 0.5813], ["Si", 0.8324, 0.6652, 0.5798], ["Si", 0.8335, 0.1618, 0.5819], ["C", 0.1659, 0.6659, 0.5651], ["C", 0.3313, 0.9988, 0.5668], ["C", 0.1618, 0.1647, 0.5673], ["C", 0.3338, 0.4984, 0.567], ["C", 0.4987, 0.8336, 0.5663], ["C", 0.5002, 0.3314, 0.5685], ["C", 0.6655, 0.6665, 0.5675], ["C", 0.8311, 0.9977, 0.5667], ["C", 0.6668, 0.1636, 0.5678], ["C", 0.8316, 0.4975, 0.5661], ["C", 0.9989, 0.8297, 0.5663], ["C", 0.999, 0.3304, 0.567], ["Si", 0.1669, 0.6673, 0.5251], ["Si", 0.3329, 0.0003, 0.5269], ["Si", 0.1659, 0.1664, 0.5272], ["Si", 0.3342, 0.4993, 0.5268], ["Si", 0.5007, 0.8338, 0.5266], ["Si", 0.4998, 0.3326, 0.5276], ["Si", 0.6663, 0.6672, 0.5272], ["Si", 0.8323, 0.9992, 0.527], ["Si", 0.6659, 0.1651, 0.5272], ["Si", 0.8322, 0.4995, 0.5255], ["Si", 0.9999, 0.8334, 0.5266], ["Si", 0.9997, 0.3316, 0.5259], ["C", 0.1667, 0.5, 0.5131], ["C", 0.3333, 0.8333, 0.5131], ["C", 0.1667, 1.0, 0.5131], ["C", 0.3333, 0.3333, 0.5131], ["C", 0.5, 0.6667, 0.5131], ["C", 0.5, 0.1667, 0.5131], ["C", 0.6667, 0.5, 0.5131], ["C", 0.8333, 0.8333, 0.5131], ["C", 0.6667, 1.0, 0.5131], ["C", 0.8333, 0.3333, 0.5131], ["C", 0.0, 0.6667, 0.5131], ["C", 0.0, 0.1667, 0.5131], ["Si", 0.1667, 0.5, 0.4731], ["Si", 0.3333, 0.8333, 0.4731], ["Si", 0.1667, 1.0, 0.4731], ["Si", 0.3333, 0.3333, 0.4731], ["Si", 0.5, 0.6667, 0.4731], ["Si", 0.5, 0.1667, 0.4731], ["Si", 0.6667, 0.5, 0.4731], ["Si", 0.8333, 0.8333, 0.4731], ["Si", 0.6667, 1.0, 0.4731], ["Si", 0.8333, 0.3333, 0.4731], ["Si", 0.0, 0.6667, 0.4731], ["Si", 0.0, 0.1667, 0.4731], ["C", 0.1667, 0.6667, 0.4597], ["C", 0.3333, 0.0, 0.4597], ["C", 0.1667, 0.1667, 0.4597], ["C", 0.3333, 0.5, 0.4597], ["C", 0.5, 0.8333, 0.4597], ["C", 0.5, 0.3333, 0.4597], ["C", 0.6667, 0.6667, 0.4597], ["C", 0.8333, 0.0, 0.4597], ["C", 0.6667, 0.1667, 0.4597], ["C", 0.8333, 0.5, 0.4597], ["C", 0.0, 0.8333, 0.4597], ["C", 0.0, 0.3333, 0.4597], ["Si", 0.1667, 0.6667, 0.4198], ["Si", 0.3333, 0.0, 0.4198], ["Si", 0.1667, 0.1667, 0.4198], ["Si", 0.3333, 0.5, 0.4198], ["Si", 0.5, 0.8333, 0.4198], ["Si", 0.5, 0.3333, 0.4198], ["Si", 0.6667, 0.6667, 0.4198], ["Si", 0.8333, 0.0, 0.4198], ["Si", 0.6667, 0.1667, 0.4198], ["Si", 0.8333, 0.5, 0.4198], ["Si", 0.0, 0.8333, 0.4198], ["Si", 0.0, 0.3333, 0.4198], ["C", 1.0, 0.5, 0.4066], ["C", 0.1667, 0.8333, 0.4066], ["C", 0.0, 0.0, 0.4066], ["C", 0.1667, 0.3333, 0.4066], ["C", 0.3333, 0.6667, 0.4066], ["C", 0.3333, 0.1667, 0.4066], ["C", 0.5, 0.5, 0.4066], ["C", 0.6667, 0.8333, 0.4066], ["C", 0.5, 1.0, 0.4066], ["C", 0.6667, 0.3333, 0.4066], ["C", 0.8333, 0.6667, 0.4066], ["C", 0.8333, 0.1667, 0.4066], ["Si", 1.0, 0.5, 0.3666], ["Si", 0.1667, 0.8333, 0.3666], ["Si", 0.0, 0.0, 0.3666], ["Si", 0.1667, 0.3333, 0.3666], ["Si", 0.3333, 0.6667, 0.3666], ["Si", 0.3333, 0.1667, 0.3666], ["Si", 0.5, 0.5, 0.3666], ["Si", 0.6667, 0.8333, 0.3666], ["Si", 0.5, 1.0, 0.3666], ["Si", 0.6667, 0.3333, 0.3666], ["Si", 0.8333, 0.6667, 0.3666], ["Si", 0.8333, 0.1667, 0.3666], ["C", 0.1667, 0.6667, 0.3532], ["C", 0.3333, 0.0, 0.3532], ["C", 0.1667, 0.1667, 0.3532], ["C", 0.3333, 0.5, 0.3532], ["C", 0.5, 0.8333, 0.3532], ["C", 0.5, 0.3333, 0.3532], ["C", 0.6667, 0.6667, 0.3532], ["C", 0.8333, 0.0, 0.3532], ["C", 0.6667, 0.1667, 0.3532], ["C", 0.8333, 0.5, 0.3532], ["C", 0.0, 0.8333, 0.3532], ["C", 0.0, 0.3333, 0.3532], ["H", 0.1667, 0.6667, 0.3306], ["H", 0.3333, 0.0, 0.3306], ["H", 0.1667, 0.1667, 0.3306], ["H", 0.3333, 0.5, 0.3306], ["H", 0.5, 0.8333, 0.3306], ["H", 0.5, 0.3333, 0.3306], ["H", 0.6667, 0.6667, 0.3306], ["H", 0.8333, 0.0, 0.3306], ["H", 0.6667, 0.1667, 0.3306], ["H", 0.8333, 0.5, 0.3306], ["H", 0.0, 0.8333, 0.3306], ["H", 0.0, 0.3333, 0.3306], ["Si", 0.0028, 0.5051, 0.9995], ["Si", 0.1671, 0.8392, 0.9977], ["Si", 0.0016, 0.0064, 0.0003], ["Si", 0.1706, 0.3385, 0.0009], ["Si", 0.3356, 0.6657, 0.9995], ["Si", 0.3317, 0.1658, 0.001], ["Si", 0.4995, 0.5001, 0.001], ["Si", 0.6705, 0.8345, 0.9984], ["Si", 0.5003, 0.9992, 0.9972], ["Si", 0.6664, 0.3327, 0.0009], ["Si", 0.8302, 0.6636, 0.9987], ["Si", 0.835, 0.1699, 0.0002], ["C", 0.1698, 0.6721, 0.0121], ["C", 0.3346, 0.0004, 0.0123], ["C", 0.1683, 0.1695, 0.014], ["C", 0.3354, 0.5018, 0.014], ["C", 0.5029, 0.8344, 0.0116], ["C", 0.5, 0.3333, 0.0138], ["C", 0.6668, 0.6676, 0.0128], ["C", 0.8331, 0.0016, 0.0131], ["C", 0.6663, 0.1659, 0.0124], ["C", 0.8336, 0.5004, 0.0129], ["C", 0.9984, 0.8347, 0.0115], ["C", 0.0017, 0.337, 0.0133], ["Si", 0.1674, 0.6681, 0.0525], ["Si", 0.3336, 0.9994, 0.0526], ["Si", 0.1669, 0.167, 0.0535], ["Si", 0.3336, 0.5003, 0.0535], ["Si", 0.5007, 0.8337, 0.0523], ["Si", 0.4998, 0.3331, 0.0535], ["Si", 0.6666, 0.6671, 0.0529], ["Si", 0.8329, 0.9999, 0.053], ["Si", 0.6663, 0.166, 0.0528], ["Si", 0.8334, 0.5001, 0.053], ["Si", 0.9997, 0.8334, 0.0524], ["Si", 0.0001, 0.3341, 0.0531], ["C", 0.1667, 0.5, 0.0664], ["C", 0.3333, 0.8333, 0.0664], ["C", 0.1667, 1.0, 0.0664], ["C", 0.3333, 0.3333, 0.0664], ["C", 0.5, 0.6667, 0.0664], ["C", 0.5, 0.1667, 0.0664], ["C", 0.6667, 0.5, 0.0664], ["C", 0.8333, 0.8333, 0.0664], ["C", 0.6667, 1.0, 0.0664], ["C", 0.8333, 0.3333, 0.0664], ["C", 0.0, 0.6667, 0.0664], ["C", 0.0, 0.1667, 0.0664], ["Si", 0.1667, 0.5, 0.1065], ["Si", 0.3333, 0.8333, 0.1065], ["Si", 0.1667, 1.0, 0.1065], ["Si", 0.3333, 0.3333, 0.1065], ["Si", 0.5, 0.6667, 0.1065], ["Si", 0.5, 0.1667, 0.1065], ["Si", 0.6667, 0.5, 0.1065], ["Si", 0.8333, 0.8333, 0.1065], ["Si", 0.6667, 1.0, 0.1065], ["Si", 0.8333, 0.3333, 0.1065], ["Si", 0.0, 0.6667, 0.1065], ["Si", 0.0, 0.1667, 0.1065], ["C", 0.1667, 0.6667, 0.1198], ["C", 0.3333, 0.0, 0.1198], ["C", 0.1667, 0.1667, 0.1198], ["C", 0.3333, 0.5, 0.1198], ["C", 0.5, 0.8333, 0.1198], ["C", 0.5, 0.3333, 0.1198], ["C", 0.6667, 0.6667, 0.1198], ["C", 0.8333, 0.0, 0.1198], ["C", 0.6667, 0.1667, 0.1198], ["C", 0.8333, 0.5, 0.1198], ["C", 0.0, 0.8333, 0.1198], ["C", 0.0, 0.3333, 0.1198], ["Si", 0.1667, 0.6667, 0.1598], ["Si", 0.3333, 0.0, 0.1598], ["Si", 0.1667, 0.1667, 0.1598], ["Si", 0.3333, 0.5, 0.1598], ["Si", 0.5, 0.8333, 0.1598], ["Si", 0.5, 0.3333, 0.1598], ["Si", 0.6667, 0.6667, 0.1598], ["Si", 0.8333, 0.0, 0.1598], ["Si", 0.6667, 0.1667, 0.1598], ["Si", 0.8333, 0.5, 0.1598], ["Si", 0.0, 0.8333, 0.1598], ["Si", 0.0, 0.3333, 0.1598], ["C", 1.0, 0.5, 0.173], ["C", 0.1667, 0.8333, 0.173], ["C", 0.0, 0.0, 0.173], ["C", 0.1667, 0.3333, 0.173], ["C", 0.3333, 0.6667, 0.173], ["C", 0.3333, 0.1667, 0.173], ["C", 0.5, 0.5, 0.173], ["C", 0.6667, 0.8333, 0.173], ["C", 0.5, 1.0, 0.173], ["C", 0.6667, 0.3333, 0.173], ["C", 0.8333, 0.6667, 0.173], ["C", 0.8333, 0.1667, 0.173], ["Si", 1.0, 0.5, 0.213], ["Si", 0.1667, 0.8333, 0.213], ["Si", 0.0, 0.0, 0.213], ["Si", 0.1667, 0.3333, 0.213], ["Si", 0.3333, 0.6667, 0.213], ["Si", 0.3333, 0.1667, 0.213], ["Si", 0.5, 0.5, 0.213], ["Si", 0.6667, 0.8333, 0.213], ["Si", 0.5, 1.0, 0.213], ["Si", 0.6667, 0.3333, 0.213], ["Si", 0.8333, 0.6667, 0.213], ["Si", 0.8333, 0.1667, 0.213], ["C", 0.1667, 0.6667, 0.2263], ["C", 0.3333, 0.0, 0.2263], ["C", 0.1667, 0.1667, 0.2263], ["C", 0.3333, 0.5, 0.2263], ["C", 0.5, 0.8333, 0.2263], ["C", 0.5, 0.3333, 0.2263], ["C", 0.6667, 0.6667, 0.2263], ["C", 0.8333, 0.0, 0.2263], ["C", 0.6667, 0.1667, 0.2263], ["C", 0.8333, 0.5, 0.2263], ["C", 0.0, 0.8333, 0.2263], ["C", 0.0, 0.3333, 0.2263], ["H", 0.1667, 0.6667, 0.249], ["H", 0.3333, 0.0, 0.249], ["H", 0.1667, 0.1667, 0.249], ["H", 0.3333, 0.5, 0.249], ["H", 0.5, 0.8333, 0.249], ["H", 0.5, 0.3333, 0.249], ["H", 0.6667, 0.6667, 0.249], ["H", 0.8333, 0.0, 0.249], ["H", 0.6667, 0.1667, 0.249], ["H", 0.8333, 0.5, 0.249], ["H", 0.0, 0.8333, 0.249], ["H", 0.0, 0.3333, 0.249], ["O", 0.0101, 0.7129, 0.8376], ["O", 0.8569, 0.7718, 0.7133], ["Nd", 0.1566, 0.0302, 0.9277], ["Nd", 0.4551, 0.648, 0.7797], ["Al", 0.983, 0.378, 0.7011], ["O", 0.3827, 0.3958, 0.7956], ["O", 0.1773, 0.4782, 0.6903], ["Nd", 0.5308, 0.735, 0.8647], ["Nd", 0.616, 0.414, 0.7926], ["O", 0.8237, 0.5102, 0.8866], ["O", 0.1741, 0.8173, 0.614], ["O", 0.3369, 0.1744, 0.9658], ["Al", 0.9917, 0.2911, 0.8966], ["Al", 0.8635, 0.0881, 0.7852], ["O", 0.4971, 0.5014, 0.6169], ["Nd", 0.5934, 0.5448, 0.7115], ["O", 0.3568, 0.9875, 0.8345], ["Nd", 0.9201, 0.4629, 0.8404], ["O", 0.5292, 0.6618, 0.6783], ["Al", 0.7618, 0.7452, 0.9411], ["O", 0.4936, 0.4816, 0.9661], ["O", 0.5764, 0.7374, 0.7358], ["O", 0.4117, 0.7441, 0.9105], ["O", 0.9794, 0.9694, 0.6143], ["O", 0.0037, 0.3084, 0.8601], ["Nd", 0.0232, 0.4095, 0.7696], ["O", 0.6571, 0.8396, 0.6159], ["O", 0.1316, 0.0406, 0.6914], ["O", 0.0762, 0.4693, 0.9121], ["O", 0.6121, 0.9727, 0.8762], ["O", 0.3357, 0.6496, 0.9651], ["Nd", 0.2072, 0.3385, 0.8359], ["O", 0.9486, 0.478, 0.7261], ["O", 0.8823, 0.4987, 0.7897], ["O", 0.6561, 0.4153, 0.7441], ["O", 0.4783, 0.3351, 0.917], ["Al", 0.2451, 0.0491, 0.8498], ["O", 0.1556, 0.9546, 0.8817], ["O", 0.3246, 0.3183, 0.7238], ["Al", 0.2451, 0.8918, 0.7512], ["O", 0.9807, 0.752, 0.6649], ["O", 0.7703, 0.9827, 0.8143], ["O", 0.7053, 0.6496, 0.7827], ["O", 0.9242, 0.8503, 0.9223], ["O", 0.1042, 0.8487, 0.7764], ["O", 0.3517, 0.7866, 0.6633], ["Nd", 0.1852, 0.1321, 0.7766], ["O", 0.165, 0.3443, 0.6158], ["Nd", 0.8775, 0.8295, 0.8105], ["Nd", 0.2031, 0.6934, 0.935], ["O", 0.2617, 0.5202, 0.7467], ["O", 0.6879, 0.8341, 0.963], ["Nd", 0.6282, 0.9698, 0.9264], ["O", 0.5039, 0.9958, 0.9627], ["O", 0.3112, 0.1566, 0.6153], ["O", 0.8306, 0.6477, 0.6137], ["O", 0.7126, 0.6865, 0.8489], ["O", 0.0059, 0.5186, 0.9652], ["O", 0.7737, 0.1542, 0.7637], ["O", 0.3617, 0.082, 0.7519], ["Al", 0.2098, 0.3894, 0.7203], ["O", 0.6672, 0.3146, 0.8343], ["O", 0.8393, 0.9894, 0.6704], ["Nd", 0.7591, 0.7561, 0.6488], ["O", 0.6919, 0.3372, 0.6158], ["O", 0.8478, 0.1648, 0.6161], ["Nd", 0.7972, 0.9597, 0.7221], ["Al", 0.3275, 0.8285, 0.6296], ["Nd", 0.2257, 0.7711, 0.8115], ["Al", 0.0117, 0.1951, 0.9516], ["Nd", 0.0693, 0.1399, 0.6464], ["O", 0.0643, 0.1961, 0.9162], ["O", 0.1683, 0.8538, 0.9627], ["Nd", 0.8867, 0.5258, 0.6485], ["O", 0.4688, 0.2018, 0.6904], ["O", 0.1685, 0.3391, 0.9662], ["Al", 0.3029, 0.1965, 0.6963], ["O", 0.6369, 0.6688, 0.9128], ["O", 0.4853, 0.9882, 0.616], ["Nd", 0.4985, 0.3069, 0.644], ["O", 0.0108, 0.039, 0.966], ["O", 0.3021, 0.3072, 0.6672], ["O", 0.812, 0.2102, 0.9104], ["O", 0.6061, 0.997, 0.7047], ["Nd", 0.5915, 0.1778, 0.7307], ["O", 0.3218, 0.675, 0.6121], ["O", 0.6502, 0.3279, 0.9657], ["Nd", 0.3951, 0.7565, 0.7102], ["Nd", 0.6007, 0.052, 0.8344], ["Nd", 0.3824, 0.5197, 0.9247], ["Nd", 0.9068, 0.6422, 0.7495], ["Nd", 0.3359, 0.5386, 0.6489], ["O", 0.8113, 0.6481, 0.9642], ["Nd", 0.8339, 0.4103, 0.9303], ["O", 0.9248, 0.9831, 0.7662], ["O", 0.8587, 0.3087, 0.6733], ["O", 0.6895, 0.512, 0.6686], ["Nd", 0.906, 0.7487, 0.8789], ["O", 0.3463, 0.2355, 0.8553], ["O", 0.0414, 0.2334, 0.7932], ["Al", 0.0389, 0.849, 0.6961], ["O", 0.1482, 0.523, 0.8136], ["O", 0.8483, 0.1761, 0.9651], ["O", 0.0207, 0.2601, 0.7227], ["O", 0.1444, 0.812, 0.7202], ["Al", 0.4939, 0.3255, 0.9529], ["O", 0.3394, 0.8039, 0.7615], ["O", 0.1248, 0.0511, 0.8225], ["Nd", 0.6883, 0.0631, 0.6533], ["O", 0.4539, 0.7788, 0.8212], ["O", 0.382, 0.4933, 0.8735], ["Nd", 0.5575, 0.4129, 0.8721]]}, "definitions": "The barrier for holes is the channel's valence edge less the insulator's, and that for electrons is the insulator's conduction edge less the channel's. By our own rule, the glass's valence edge passes over one filled level for every 20 anions, which in oxides usually puts it 0.2 to 0.7 eV under the highest, and with nitrogen can put it further. Its conduction edge passes over up to as many empty levels that are spread over fewer than ten atoms.", "run_times": ["r²SCAN and HSE06 on the channel's crystal in our DFT code (8 atoms): 8 s on 16 vCPUs (Intel Xeon).", "melt, quench and vibrations of the glass with PET-MAD, 6 runs (100 atoms): 1,075 to 3,062 s each on 4 vCPUs (AMD EPYC, Intel Xeon).", "r²SCAN relaxation of the glass in our DFT code, 6 runs (100 atoms): 158 to 390 s each on 16 vCPUs (AMD EPYC, Intel Xeon).", "levels of the glass in our DFT code, once with HSE06 and twice with dielectric-dependent PBE0, 6 runs (100 atoms): 225 to 413 s each on 16 vCPUs (AMD EPYC, Intel Xeon).", "melt and quench of the insulator on the channel with PET-MAD, 10 runs (280 atoms): 734 to 1,767 s each on 16 vCPUs (AMD EPYC, Intel Xeon).", "r²SCAN relaxation of the stack in our DFT code, 10 runs (376 atoms): 254 to 969 s each on 16 vCPUs (AMD EPYC, Intel Xeon)."]}